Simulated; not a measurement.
{"formula": "In2CrVO6", "space_group": "R3", "property": "electronic permittivity and Born charges", "method": {"name": "HSE06 perturbation theory, with the ions held, on the structure from r²SCAN+U (U = 1 eV on Cr and 1 eV on V), in its magnetic order", "program": "dft", "known_error": "In our tests of HSE06 on 15 magnetic insulators, beside four in which it gave no value or didn't finish, the electronic permittivity was typically 6% from the measured one, and no crystal's mean error was much over 10%, except in two compounds of Eu, whose values were 20 and 51% too high."}, "notes": ["The indices and the reflectance, at normal incidence, hold well below the gap and above the vibrations, and the polarisability is by Clausius and Mossotti's relation. A single permittivity is a mean over directions, and the single index and the reflectance follow from the mean electronic permittivity. The principal indices are listed lowest first, and the birefringence is their spread.", "Tensors have x along a and y in the plane of a and b, and a Born tensor is that of the atom at its site's listed position, with a row for each direction of the field. An element's sites are numbered in the structure's order.", "The structure's stability wasn't tested in HSE06.", "The remaining notes are on the crystal's structure and ground state.", "In our tests on oxides, the gap in r²SCAN with a U missed measured ones by 0.5 eV on average, and was about as often too wide as too narrow.", "r²SCAN+U can choose the wrong magnetic order, or give one to a crystal that really has none."], "caution": "Some of these results are doubtful; see the notes after them.", "values": {"electronic_permittivity": 4.71, "refractive_index": 2.17, "principal_refractive_indices": [2.125, 2.194, 2.194], "birefringence": 0.069, "reflectance_below_the_gap": 0.136, "electronic_polarisability_Å3_per_formula_unit": 14.8, "electronic_permittivity_tensor": [[4.81, 0, 0], [0, 4.81, 0], [0, 0, 4.51]], "born_charges_e": [{"site": "In1", "mean": 3.45, "tensor": [[3.54, -0.02, 0], [0.02, 3.54, 0], [0, 0, 3.27]]}, {"site": "In2", "mean": 3.44, "tensor": [[3.49, -0.07, 0], [0.07, 3.49, 0], [0, 0, 3.34]]}, {"site": "Cr", "mean": 3.39, "tensor": [[3.38, -0.02, 0], [0.02, 3.38, 0], [0, 0, 3.4]]}, {"site": "V", "mean": 3.75, "tensor": [[3.77, 0.16, 0], [-0.16, 3.77, 0], [0, 0, 3.71]]}, {"site": "O1", "mean": -2.28, "tensor": [[-2.4, 0.22, -0.3], [0.26, -2.13, 0.61], [-0.38, 0.67, -2.29]]}, {"site": "O2", "mean": -2.4, "tensor": [[-1.97, 0.06, 0.25], [0.06, -2.95, -0.73], [0.42, -0.72, -2.28]]}]}, "structure": {"cell": {"a": 5.28, "c": 13.884}, "sites": [["In", "3a", 0, 0, 0], ["In", "3a", 0, 0, 0.499], ["Cr", "3a", 0, 0, 0.7122], ["V", "3a", 0, 0, 0.2145], ["O", "9b", 0.0534, 0.7042, 0.7842], ["O", "9b", 0.0547, 0.3533, 0.2852]], "relaxed_in": "r²SCAN+U (U = 1 eV on Cr and 1 eV on V)", "starting_structure": "a calculated one from the Alexandria database"}, "ground_state": {"method": "r²SCAN+U", "program": "dft", "energy_above_hull_meV_per_atom": 46, "magnetic_order": "ferromagnetic", "kind_of_order_is_decided_in_this_method": false}, "notes_on_the_results": {"notes": ["Where the gap without exact exchange is narrow or closed, as it is here, HSE06's electronic permittivity can be far off.", "The remaining notes are on the crystal's structure and ground state.", "The magnetic order is undecided, since the lowest states are too close to rank with confidence.", "The gap depends on the order: in r²SCAN+U and on the same k-points, another state, with opposed spins and no net moment, has a gap that is 0.05 eV wider."]}, "run_times": {"this_property": ["HSE06 single point (10 atoms, 50 k-points, spin-polarised): 72 s on 16 vCPUs (Intel Xeon).", "HSE06 DFPT permittivity and Born charges with their ground state (10 atoms, 50 k-points, further k-points of its own for the field's response, spin-polarised): 4.9 min on 16 vCPUs (Intel Xeon).", "Together these used 97 vCPU-minutes."]}}